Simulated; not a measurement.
{"formula": "YPd15In4", "space_group": "P4/mmm", "property": "relaxed structure and formation energy", "method": {"name": "r²SCAN", "program": "dft", "known_error": "On alloys and other crystals with few anions or none in our tests, it missed measured formation enthalpies by 0.05 eV per atom and volumes by 1.5% on average. Its competing phases and elements may have used any of our builds. Put on one zero, their energies agreed within 0.13 meV per atom in nine of ten, but about one magnetic run in fifty ended in another state."}, "notes": ["A learned potential took the relaxation's first steps, and DFT finished it. No distortion of lower symmetry was looked for, except any that an order of spins or orbitals brings, so the crystal may be unstable against one.", "The hull is built from a list of measured and predicted phases of these elements, in the same method. Most of those were relaxed by a learned potential and then loosely by DFT, which in a few left the potential's cell as it was.", "In our tests the cohesive energies of 22 transition metals missed by 0.4 eV per atom on average, and a compound carries its elements' errors in proportion.", "The states at the Fermi level are averaged over about 0.1 eV.", "A label such as Pd1 counts that element's sites, in the structure's order.", "The formation energy is relative to hcp Y (ferromagnetic in r²SCAN, unlike the real metal; the moments lower that metal by about 40 meV per Y atom), fcc Pd (ferromagnetic in r²SCAN, unlike the real metal; the moments lower that metal by about 10 meV per Pd atom) and tetragonal In.", "Our list of phases has no other structure of this formula, so none was compared."], "structure": {"cell": {"a": 4.023, "c": 20.061}, "sites": [["Y", "1a", 0, 0, 0], ["Pd", "1c", 0.5, 0.5, 0], ["Pd", "2e", 0, 0.5, 0.5], ["Pd", "2h", 0.5, 0.5, 0.2024], ["Pd", "2h", 0.5, 0.5, 0.4014], ["Pd", "4i", 0, 0.5, 0.1046], ["Pd", "4i", 0, 0.5, 0.3023], ["In", "2g", 0, 0, 0.2044], ["In", "2g", 0, 0, 0.4011]], "relaxed_in": "r²SCAN", "before_relaxation": {"source": "a calculated one from the Alexandria database", "space_group": "P4/mmm", "cell": {"a": 4.071, "c": 20.171}, "sites": [["Y", "1a", 0, 0, 0], ["Pd", "1c", 0.5, 0.5, 0], ["Pd", "2e", 0, 0.5, 0.5], ["Pd", "2h", 0.5, 0.5, 0.2026], ["Pd", "2h", 0.5, 0.5, 0.4013], ["Pd", "4i", 0, 0.5, 0.1044], ["Pd", "4i", 0, 0.5, 0.3022], ["In", "2g", 0, 0, 0.2041], ["In", "2g", 0, 0, 0.401]]}}, "values": {"formation_energy_eV_per_atom": -0.554, "energy_above_hull_meV_per_atom": 25, "cohesive_energy_eV_per_atom": 4.31, "band_gap_eV": 0.0, "states_at_fermi_level_per_eV_per_atom": 0.69, "unenhanced_sommerfeld_coefficient_mJ_per_K2_per_mol_of_atoms": 1.61, "density_g_per_cm3": 10.97, "volume_Å3_per_atom": 16.23, "magnetic_order": "none", "dimensions_of_bonding": 3, "is_polar": false, "nearest_neighbours_Å": {"Pd–In": 2.81, "Pd–Pd": 2.81, "Y–Pd": 2.84}, "neighbours": {"Y": "12 Pd (4 at 2.84 and 8 at 2.91 Å) [cuboctahedron]", "Pd1": "4 Y at 2.84 Å and 8 Pd at 2.91 Å [cuboctahedron]", "Pd2, Pd3 and Pd4": "8 Pd at 2.81 to 2.84 Å and 4 In at 2.82 to 2.85 Å [cuboctahedron]", "Pd5": "8 Pd (2 at 2.81, 4 at 2.84 and 2 at 2.91 Å), 2 In at 2.84 Å and 2 Y at 2.91 Å [cuboctahedron]", "Pd6": "4 In (2 at 2.81 and 2 at 2.82 Å) and 8 Pd (2 at 2.83 and 6 at 2.84 Å) [cuboctahedron]", "In1 and In2": "12 Pd at 2.81 to 2.85 Å [cuboctahedron]"}, "shortest_distances_of_other_pairs_Å": {"In–In": 3.95}, "lowest_mixture_of_other_formulas": [{"formula": "Pd3In", "space_group": "I4/mmm", "share_of_atoms": 0.8, "formation_energy_eV_per_atom": -0.503, "structure_is_from": "the Materials Project"}, {"formula": "YPd3", "space_group": "Pm-3m", "share_of_atoms": 0.2, "formation_energy_eV_per_atom": -0.883, "structure_is_from": "the Materials Project"}], "energy_above_that_mixture_meV_per_atom": 25}, "notes_on_the_results": {"notes": ["The relaxed crystal is itself among the listed phases, one from Alexandria.", "No lower state came from starting with parallel spins."]}, "run_times": {"relaxation_and_ground_state": ["The learned potential PET-MAD, first guess at the structure, which DFT may not use (20 atoms): 23 s on 4 vCPUs (Intel Xeon).", "r²SCAN single point, 4 runs (20 atoms): from 18 s (98 k-points, light settings) to 28 s (98 k-points, spin-polarised, light settings) on 4 vCPUs (Intel Xeon), summing to 92 s.", "r²SCAN single point (20 atoms, 676 k-points): 22 s on 16 vCPUs (Intel Xeon).", "r²SCAN relaxation (20 atoms, 128 k-points, 4 steps): 7 s on 16 vCPUs (AMD EPYC).", "r²SCAN single point with band energies (20 atoms, 144 k-points, bands at 96 k-points): 24 s on 16 vCPUs (Intel Xeon).", "Together these used 22 vCPU-minutes."]}}